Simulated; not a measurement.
{"formula": "KBaI2Br", "space_group": "Cmcm", "property": "effective masses", "method": {"name": "r²SCAN+rVV10 without spin–orbit coupling or phonons, as the bare bands' conductivity masses, averaged over each edge's carriers at 300 K", "program": "The DFT code and BoltzTraP2 26.3.1", "known_error": "In our tests against HSE06 with spin–orbit coupling, r²SCAN's mean masses were 8% off for the electrons of 12 semiconductors and 13% off for the holes of nine, which were mostly too light."}, "notes": ["A carrier's mass is the harmonic mean over directions.", "The distance to the next band is the least at one k-point, among the states within 0.1 eV of the edge.", "A density-of-states mass gives the effective density of states at 300 K, and can lie under the conductivity mass where a band isn't parabolic.", "Spin–orbit coupling on its heavy atoms can change the masses markedly.", "Coordinates of k are in the reciprocal axes of the conventional cell.", "The remaining notes are on the crystal's structure and ground state.", "The gap of a halide in r²SCAN+rVV10 is typically 25 to 35% too narrow, by our tests.", "With spin–orbit coupling a gap in r²SCAN+rVV10 is usually too narrow, so it needn't be nearer the real one than the gap without."], "values": {"electron_mass_mₑ": 0.72, "electron_masses_by_direction_mₑ": {"along a": 0.42, "along b": 0.85, "along c": 1.7}, "electron_density_of_states_mass_mₑ": 0.82, "effective_density_of_conduction_states_at_300_K_per_cm3": 1.8e+19, "conduction_bottom_at": "zone-boundary point k = (0, 1, 0)", "distance_to_the_next_conduction_band_eV": 0.11, "hole_mass_mₑ": 2.5, "hole_masses_by_direction_mₑ": {"along c": 1.7, "along a": 2.7, "along b": 4.1}, "hole_density_of_states_mass_mₑ": 2.1, "effective_density_of_valence_states_at_300_K_per_cm3": 7.8e+19, "valence_top_at": "Γ", "distance_to_the_next_valence_band_eV": 0.1}, "structure": {"cell": {"a": 4.88, "b": 15.531, "c": 11.41}, "sites": [["K", "4c", 0, 0.2669, 0.25], ["Ba", "4a", 0, 0, 0], ["I", "8f", 0, 0.3526, 0.5654], ["Br", "4c", 0, 0.9094, 0.25]], "relaxed_in": "r²SCAN+rVV10", "starting_structure": "a calculated one from the Alexandria database"}, "ground_state": {"method": "r²SCAN+rVV10", "program": "dft", "energy_above_hull_meV_per_atom": 85, "magnetic_order": "none"}, "run_times": {"this_property": ["r²SCAN+rVV10 single point with band energies, 5 runs (10 atoms, 24 k-points): from 13 s (bands at 34 k-points) to 56 s (bands at 320 k-points) on 16 vCPUs (Intel Xeon), summing to 2.6 min.", "r²SCAN+rVV10 single point with band energies (10 atoms, 24 k-points, bands at 25 k-points): 33 s on 4 vCPUs (Intel Xeon).", "BoltzTraP2, band interpolation and Boltzmann transport (10 atoms, 8 bands, 456 irreducible k-points): 13 s on 4 vCPUs (AMD EPYC).", "Together these used 45 vCPU-minutes."]}}